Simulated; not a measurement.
{"formula": "PtAgB", "space_group": "R-3m", "property": "surface energy and work function", "of": {"face": "(1 0 -1 1)", "termination": "Ag, with B at 0.50 Å beneath it as cut"}, "method": {"name": "r²SCAN on a slab", "program": "dft", "known_error": "In our r²SCAN tests, work functions were 0.2 eV too low on average and up to 0.7 (37 faces of 16 crystals), and five elements' mean surface energies within 21% of measurement; compounds' are untested."}, "notes": ["The surface stress is rough: in our test on one face of a metal, it went from 0.8 to 1.9 N/m with the mesh and the thickness.", "The cut breaks 19.3 Ag–Ag (2.88 to 3.10 Å), 6.4 Pt–Ag (2.87 Å), 6.4 Pt–B (2.11 Å) and 3.2 B–B (2.06 Å) bonds per nm², for the two new faces together.", "The slab is bare and stoichiometric. A learned potential (PET-OMat) chose its cut and starting positions, from which r²SCAN relaxed it. A reconstruction may have been missed, and no other thickness was tried.", "The values leave out spin–orbit coupling."], "values": {"surface_energy_J_per_m2": 1.32, "work_function_eV": 4.88, "tensile_surface_stress_averaged_over_directions_N_per_m": 1.2, "outer_atoms_move_out_from_slab_middle_A": {"Ag": -0.18}}, "structure": {"cell": {"a": 3.096, "c": 29.99}, "sites": [["Pt", "6c", 0, 0, 0.1123], ["Ag", "6c", 0, 0, 0.3709], ["B", "6c", 0, 0, 0.1837]], "relaxed_in": "r²SCAN", "starting_structure": "a calculated one from the Alexandria database", "slab": {"atoms": 30, "thickness_A": 13.4, "surface_cell": {"a": 3.1, "b": 10.16, "gamma": 98.8}}}, "ground_state": {"method": "r²SCAN", "program": "dft", "energy_above_hull_meV_per_atom": 31, "magnetic_order": "none"}, "run_times": {"this_property": ["The learned potential PET-OMat, first guess at the structure, which DFT may not use (6 atoms): 8 s on 4 vCPUs (AMD EPYC).", "The learned potential PET-OMat, screening and relaxations of candidate slabs, 3 runs (at most 112 atoms): from 65 s (1 face) to 5.0 min (12 faces) on 16 vCPUs (AMD EPYC), summing to 7.5 min.", "r²SCAN relaxation in a fixed cell, 3 runs (cell with vacuum): from 9 s (12 atoms, 144 k-points, 5 steps) to 85 s (30 atoms, 48 k-points, 6 steps) on 16 vCPUs, summing to 2.2 min.", "r²SCAN single point, 4 runs: from 21 s (12 atoms, 324 k-points, cell with vacuum) to 2.5 min (6 atoms, 2,700 k-points) on 4 vCPUs (Intel Xeon), summing to 5.3 min.", "r²SCAN single point, 2 runs (30 atoms, 108 k-points, cell with vacuum): 36 to 41 s each on 16 vCPUs (AMD EPYC).", "Together these used 3.3 vCPU-hours.", "These runs were for 3 cuts of its faces together."]}}